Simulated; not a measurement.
{"material": "amorphous Ti₀.₈Mg₀.₂O₁.₈ on GaN", "family": "amorphous insulators on GaN and silicon carbide", "design": {"channel": "GaN", "host": "Ti", "guest": "Mg", "share": 0.2, "nitrogen": 0}, "what": "one cell of amorphous Ti₀.₈Mg₀.₂O₁.₈", "formula": "Mg8Ti32O72", "method": "Quenched from the melt with the learned potential PET-MAD, which also gave the vibrations, and relaxed with its cell in r²SCAN (our DFT code). The gap with vibrations is from one snapshot, so its difference from the gap at rest is noisy. A gap is at Γ. It passes over one filled level for every 20 anions, and up to as many empty ones that are spread over fewer than ten atoms. The number of empty levels that are passed over is 0 in r²SCAN, 0 in HSE06, and in dielectric-dependent PBE0 0 at rest and 2 in the snapshot. So those four gaps may not all end on the same level. With no empty level passed over in each, and the same filled ones, the gaps would be 3.40, 4.62, 5.30 and 5.01 eV. Our DFT code is version 0.2.0, and VASP is version 6.6.1, in our patched build r10. PET-MAD gives forces in two ways, as the gradient of its energy and by a quicker direct prediction, which needn't agree with it. This cell was quenched with the gradient, and the glasses in the method's own check against measurements with the direct forces. The optical permittivity is from r²SCAN in VASP.", "check_against_measurements": {"summary": "Barriers for holes were compared with 18 photoemission values from three groups, mostly of simple oxides on GaN. A change of insulator within one group's values was 0.63 eV off, against 1.03 eV for predicting no change, but among the metal oxides alone it was hardly better than predicting no change. Barriers for electrons failed the same check (1.6 eV off, no better than no change), and oxynitrides, the interface's own dipole and the other properties are unchecked.", "properties": {"barrier for holes": {"bar": "missed, with an error in a change of 0.63 eV, where 0.5 was allowed and predicting no change gives 1.03", "least_change_taken_as_resolved": "0.65 eV"}}, "failed": {"barrier for electrons": "an error in a change of 1.63 eV, against a bar of 0.50 and 1.60 for predicting no change"}}, "known_limit": "Against 12 measured cases on GaN and SiC, ten of this method's conduction edges were within about 0.8 eV, as often high as low. MgO's was about 3 eV too low, and that of an oxide of Al and Ti 1.5 eV too high. So a change in the barrier for electrons between insulators was no better than predicting none.", "caveats": ["By our own rule, a cell is partly crystallised if its cations' strongest Bragg peak is over half a perfect crystal's. Glassy ones have 0.15 to 0.4 of it, and some lie between.", "The hybrid's gaps of these glasses can miss those of real films by about 2 eV either way. Silica's is 9.9 eV against a measured 8.9 (Afanas'ev and Stesmans, 2000), and MgO's barriers on GaN are 2.3 eV for holes and 0.1 for electrons, against a measured 1.2 and 2.8 (Supardan and colleagues, 2019)."], "quench_ps": 14.7, "partly_crystallised": false, "density_g_cm3": 3.194, "optical_permittivity_zz": 4.158, "gap_ev": {"r2scan": 3.405, "hse06": 4.624, "dielectric_dependent_pbe0": 5.299, "dielectric_dependent_pbe0_with_vibrations": 5.153}, "cations": {"Mg": {"anions_around": 5.0, "median_bond_angstrom": 2.041}, "Ti": {"anions_around": 5.031, "median_bond_angstrom": 1.892}}, "largest_force_left_ev_angstrom": 0.043, "structure_from_learned_potential": {"lattice_angstrom": [[11.434, 0.0, 0.0], [0.0, 11.434, 0.0], [0.0, 0.0, 11.434]], "sites_fractional": [["Mg", 0.9512, 0.0137, 0.1639], ["O", 0.682, 0.2168, 0.9222], ["Ti", 0.0056, 0.5615, 0.6991], ["O", 0.9264, 0.6082, 0.8234], ["Ti", 0.5936, 0.2882, 0.4873], ["Ti", 0.8849, 0.9221, 0.8738], ["Mg", 0.542, 0.4067, 0.2439], ["O", 0.0638, 0.4529, 0.9896], ["O", 0.5393, 0.632, 0.476], ["O", 0.3173, 0.187, 0.2545], ["O", 0.1403, 0.6562, 0.6624], ["Ti", 0.1521, 0.2993, 0.6582], ["Ti", 0.0065, 0.0205, 0.6655], ["O", 0.7903, 0.0978, 0.1673], ["O", 0.5877, 0.6705, 0.9278], ["O", 0.1809, 0.8903, 0.8855], ["O", 0.1801, 0.0362, 0.3841], ["Ti", 0.1917, 0.4112, 0.8988], ["O", 0.3572, 0.9918, 0.6064], ["Mg", 0.3461, 0.6462, 0.4144], ["O", 0.2531, 0.7823, 0.1116], ["O", 0.4067, 0.9763, 0.374], ["Mg", 0.8098, 0.7646, 0.6799], ["Ti", 0.5514, 0.3006, 0.0023], ["O", 0.8813, 0.3436, 0.2121], ["O", 0.4827, 0.5926, 0.7266], ["O", 0.3243, 0.5592, 0.5611], ["O", 0.8545, 0.9256, 0.2798], ["O", 0.2503, 0.7907, 0.4663], ["O", 0.7579, 0.8132, 0.8497], ["Ti", 0.7952, 0.2512, 0.1269], ["Ti", 0.2575, 0.919, 0.7497], ["O", 0.3333, 0.7791, 0.7307], ["O", 0.9648, 0.9221, 0.0093], ["O", 0.7242, 0.6261, 0.6153], ["Ti", 0.5841, 0.5382, 0.6137], ["Ti", 0.5136, 0.0923, 0.3446], ["O", 0.9452, 0.6615, 0.5757], ["Ti", 0.858, 0.1802, 0.8791], ["O", 0.909, 0.4512, 0.6163], ["O", 0.6395, 0.5429, 0.2555], ["O", 0.1098, 0.9374, 0.1758], ["Ti", 0.0899, 0.457, 0.377], ["Mg", 0.4527, 0.0042, 0.0536], ["O", 0.0772, 0.1712, 0.6388], ["O", 0.452, 0.1695, 0.9716], ["Mg", 0.0405, 0.3208, 0.119], ["Ti", 0.28, 0.9497, 0.4665], ["Ti", 0.3935, 0.722, 0.1235], ["Ti", 0.4736, 0.5649, 0.8974], ["O", 0.442, 0.3506, 0.1183], ["Ti", 0.2932, 0.1654, 0.944], ["O", 0.6629, 0.8223, 0.3084], ["O", 0.1486, 0.3806, 0.5056], ["Ti", 0.6297, 0.8221, 0.9531], ["Ti", 0.306, 0.3357, 0.2064], ["Ti", 0.3988, 0.1413, 0.6543], ["O", 0.5769, 0.2618, 0.3338], ["Ti", 0.7373, 0.0329, 0.5465], ["O", 0.6606, 0.3374, 0.1178], ["O", 0.1511, 0.6049, 0.3996], ["O", 0.5269, 0.419, 0.9054], ["O", 0.5526, 0.0432, 0.1932], ["O", 0.6547, 0.0394, 0.3988], ["O", 0.296, 0.5269, 0.8387], ["O", 0.1431, 0.9334, 0.6315], ["O", 0.2365, 0.3075, 0.0312], ["O", 0.1005, 0.4352, 0.75], ["O", 0.3667, 0.4248, 0.3261], ["O", 0.3967, 0.5897, 0.036], ["O", 0.4848, 0.1648, 0.5084], ["O", 0.7206, 0.2145, 0.5632], ["O", 0.5485, 0.9612, 0.8986], ["O", 0.7727, 0.0368, 0.8884], ["Ti", 0.828, 0.5527, 0.5032], ["O", 0.8627, 0.5715, 0.0918], ["O", 0.9376, 0.8772, 0.7269], ["Ti", 0.1869, 0.0731, 0.2226], ["Ti", 0.1267, 0.8504, 0.0352], ["O", 0.2726, 0.0566, 0.0566], ["O", 0.4415, 0.6924, 0.2772], ["O", 0.9375, 0.4907, 0.3812], ["O", 0.7717, 0.8659, 0.5287], ["O", 0.9715, 0.0723, 0.8203], ["O", 0.5024, 0.405, 0.5421], ["O", 0.1445, 0.3949, 0.2397], ["O", 0.0564, 0.7098, 0.0173], ["O", 0.307, 0.2687, 0.6185], ["O", 0.5177, 0.1813, 0.7452], ["O", 0.8945, 0.0532, 0.5603], ["Ti", 0.6179, 0.0838, 0.8273], ["Ti", 0.3033, 0.6245, 0.6994], ["O", 0.4844, 0.8329, 0.0621], ["O", 0.9149, 0.246, 0.0098], ["O", 0.7107, 0.876, 0.08], ["O", 0.7888, 0.6559, 0.3766], ["Ti", 0.7821, 0.3478, 0.6449], ["O", 0.6658, 0.4216, 0.7093], ["Ti", 0.9664, 0.5868, 0.9854], ["Ti", 0.6994, 0.9561, 0.2158], ["Ti", 0.8335, 0.8147, 0.3911], ["Mg", 0.8154, 0.5095, 0.2425], ["O", 0.9973, 0.8053, 0.4174], ["O", 0.7206, 0.4304, 0.4905], ["O", 0.311, 0.0721, 0.8028], ["O", 0.0648, 0.1583, 0.1873], ["Mg", 0.3349, 0.3959, 0.4974], ["O", 0.6677, 0.0183, 0.6851], ["O", 0.2081, 0.2684, 0.8253], ["Ti", 0.5988, 0.6718, 0.3348], ["Ti", 0.0998, 0.7226, 0.4986], ["O", 0.8646, 0.2777, 0.7618]]}, "structure_after_r2scan": {"lattice_angstrom": [[11.619, 0.039, 0.212], [0.039, 11.416, -0.1], [0.212, -0.1, 11.285]], "sites_fractional": [["Mg", 0.9505, 0.0154, 0.1599], ["O", 0.6767, 0.2175, 0.9113], ["Ti", 0.0072, 0.5606, 0.7051], ["O", 0.9368, 0.6075, 0.8386], ["Ti", 0.5967, 0.2883, 0.4857], ["Ti", 0.8814, 0.92, 0.8756], ["Mg", 0.5409, 0.4079, 0.2458], ["O", 0.0639, 0.4465, 0.9967], ["O", 0.5505, 0.6364, 0.4828], ["O", 0.2966, 0.2044, 0.2544], ["O", 0.1403, 0.6559, 0.6675], ["Ti", 0.1549, 0.2947, 0.6588], ["Ti", 0.0057, 0.017, 0.6639], ["O", 0.7921, 0.0942, 0.1676], ["O", 0.5836, 0.668, 0.923], ["O", 0.1778, 0.8927, 0.8825], ["O", 0.1796, 0.0366, 0.3794], ["Ti", 0.1925, 0.4104, 0.9002], ["O", 0.3469, 0.9947, 0.597], ["Mg", 0.3229, 0.6312, 0.399], ["O", 0.2623, 0.7999, 0.1089], ["O", 0.4089, 0.9808, 0.3622], ["Mg", 0.8075, 0.77, 0.6741], ["Ti", 0.5499, 0.3015, 0.001], ["O", 0.8693, 0.3426, 0.2233], ["O", 0.4779, 0.5906, 0.7246], ["O", 0.3242, 0.5605, 0.5572], ["O", 0.8567, 0.9179, 0.2714], ["O", 0.249, 0.7911, 0.4552], ["O", 0.7561, 0.8117, 0.8438], ["Ti", 0.7883, 0.2503, 0.1351], ["Ti", 0.254, 0.9183, 0.7427], ["O", 0.3327, 0.7817, 0.7243], ["O", 0.9643, 0.9123, 0.0071], ["O", 0.7247, 0.6264, 0.6233], ["Ti", 0.587, 0.5398, 0.611], ["Ti", 0.5253, 0.0895, 0.3448], ["O", 0.9457, 0.6628, 0.586], ["Ti", 0.8508, 0.1787, 0.8783], ["O", 0.9048, 0.4532, 0.6268], ["O", 0.6395, 0.5421, 0.2605], ["O", 0.1066, 0.9444, 0.1717], ["Ti", 0.0919, 0.4583, 0.3842], ["Mg", 0.4552, 0.0046, 0.0562], ["O", 0.0894, 0.1601, 0.6415], ["O", 0.4559, 0.1679, 0.9698], ["Mg", 0.0246, 0.3257, 0.1282], ["Ti", 0.2815, 0.9492, 0.4535], ["Ti", 0.3941, 0.7278, 0.1259], ["Ti", 0.4692, 0.5646, 0.8953], ["O", 0.4439, 0.3514, 0.1229], ["Ti", 0.2987, 0.1673, 0.9428], ["O", 0.6661, 0.816, 0.3045], ["O", 0.1511, 0.3759, 0.5085], ["Ti", 0.6296, 0.8188, 0.9499], ["Ti", 0.2993, 0.3485, 0.203], ["Ti", 0.3973, 0.1399, 0.6526], ["O", 0.58, 0.2602, 0.3298], ["Ti", 0.7464, 0.0351, 0.5424], ["O", 0.6586, 0.3376, 0.1133], ["O", 0.1441, 0.608, 0.4106], ["O", 0.5205, 0.418, 0.9039], ["O", 0.5618, 0.0434, 0.1889], ["O", 0.661, 0.0341, 0.3946], ["O", 0.2933, 0.5271, 0.8379], ["O", 0.1377, 0.9181, 0.6269], ["O", 0.2508, 0.3169, 0.0274], ["O", 0.1012, 0.4316, 0.7512], ["O", 0.3546, 0.4431, 0.327], ["O", 0.3902, 0.5939, 0.0375], ["O", 0.4895, 0.1634, 0.5065], ["O", 0.7237, 0.2135, 0.5527], ["O", 0.5499, 0.9572, 0.8981], ["O", 0.7692, 0.0353, 0.8952], ["Ti", 0.8323, 0.5544, 0.5119], ["O", 0.8716, 0.5726, 0.1075], ["O", 0.9338, 0.8773, 0.7233], ["Ti", 0.1806, 0.0821, 0.2193], ["Ti", 0.128, 0.85, 0.0353], ["O", 0.276, 0.0634, 0.0598], ["O", 0.438, 0.6909, 0.2808], ["O", 0.9419, 0.4833, 0.3898], ["O", 0.773, 0.8664, 0.5242], ["O", 0.9671, 0.0687, 0.8228], ["O", 0.5045, 0.4083, 0.533], ["O", 0.138, 0.4023, 0.2364], ["O", 0.0725, 0.7024, 0.0322], ["O", 0.3116, 0.2716, 0.6203], ["O", 0.5163, 0.1725, 0.7406], ["O", 0.9005, 0.0534, 0.5564], ["Ti", 0.6168, 0.0829, 0.8269], ["Ti", 0.3022, 0.6248, 0.6983], ["O", 0.4918, 0.8343, 0.0706], ["O", 0.9022, 0.251, 0.0107], ["O", 0.7164, 0.87, 0.0733], ["O", 0.8001, 0.6517, 0.3797], ["Ti", 0.7806, 0.3456, 0.6429], ["O", 0.6607, 0.4153, 0.7075], ["Ti", 0.9759, 0.5862, 0.9987], ["Ti", 0.7045, 0.9498, 0.2118], ["Ti", 0.8392, 0.8101, 0.3866], ["Mg", 0.8138, 0.5103, 0.2563], ["O", 0.996, 0.8091, 0.4258], ["O", 0.7252, 0.4329, 0.4906], ["O", 0.3141, 0.0695, 0.8018], ["O", 0.0572, 0.1634, 0.1847], ["Mg", 0.3373, 0.3963, 0.4978], ["O", 0.6796, 0.0199, 0.685], ["O", 0.2069, 0.265, 0.8277], ["Ti", 0.5913, 0.6745, 0.3341], ["Ti", 0.0992, 0.7362, 0.511], ["O", 0.8611, 0.2649, 0.7514]]}, "run_times": ["r²SCAN and HSE06 on the channel's crystal in our DFT code (4 atoms): 11 s on 16 vCPUs (Intel Xeon).", "melt and quench of the insulator on the channel with PET-MAD, 10 runs (289 atoms): 907 to 1,509 s each on 16 vCPUs (AMD EPYC, Intel Xeon).", "r²SCAN relaxation of the stack in our DFT code, 10 runs (379 atoms): 307 to 1,224 s each on 16 vCPUs (AMD EPYC, Intel Xeon).", "melt, quench and vibrations of the glass with PET-MAD, on its energy's gradient, 6 runs (112 atoms): 3,389 to 3,676 s each on 4 vCPUs (AMD EPYC).", "r²SCAN relaxation of the glass in our DFT code, 6 runs (112 atoms): 156 to 773 s each on 16 vCPUs (AMD EPYC).", "levels of the glass in our DFT code, once with HSE06 and twice with dielectric-dependent PBE0, 6 runs (112 atoms): 313 to 593 s each on 16 vCPUs (AMD EPYC, Intel Xeon)."]}